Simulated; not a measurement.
{"formula": "Sr8AsP5", "space_group": "I-4", "property": "orbital make-up of the electronic states", "method": {"name": "r²SCAN+rVV10, with Löwdin's projections of the states", "program": "our DFT code", "known_error": "In our tests on 61 crystals, our DFT code and VASP agreed within 0.05 eV on a centre and 1 point on a share nine times in ten, but another choice of orbitals often changes a share by 10 to 60% of itself, and typically moves a centre by 0.1 eV, or by 0.3 for an early metal's d and 0.7 for a metal's p."}, "notes": ["Our DFT code projects the states on free atoms' orbitals, made orthogonal by Löwdin's method, and our own script averages over energy, so counts and shares are approximate.", "A shell's centre is the mean energy of the middle 80% of its filled states, over all its element's atoms, and its marks are the means around their 10% and 90% points. Its count includes its share of the bonds, so a formally empty shell has one too.", "Energies are from the Fermi level, and states are counted down to −17 eV. A shell may have gaps between its marks, so its centre is a mean and needn't be a level. Weight in a distant band can pull a mark far out, and the centre too.", "Densities of states are of both spins, and are converged to about 5%, except beside narrow peaks and in dips. Those at the Fermi level are averaged over about 0.1 eV, so beside a steep edge they take in its tail.", "The rest of the states lies in shells that aren't named, such as most elements' outer s, or in no orbital, as between the atoms. Most metals' empty p shells aren't projected on, so their neighbours' counts and shares take in part of that weight.", "The empty d shell of Sr is projected on for the shares, and not for the counts.", "The d shell of Sr is wide enough to take in part of the neighbours' states, so its weight at the Fermi level can be too high."], "values": {"filled_shells": {"As 4s": {"electrons_per_atom": 1.8, "centre_eV": -9.12, "lower_mark_eV": -9.2, "upper_mark_eV": -8.7}, "As 4p": {"electrons_per_atom": 4.8, "centre_eV": -0.92, "lower_mark_eV": -2.0, "upper_mark_eV": -0.2}, "P 3p": {"electrons_per_atom": 4.8, "centre_eV": -0.87, "lower_mark_eV": -1.9, "upper_mark_eV": -0.2}}, "states_at_the_fermi_level_per_eV_per_atom": 0.91, "mean_states_per_eV_per_atom_in_ranges_from_the_fermi_level": {"−1.5 to 0 eV": 1.23, "−0.3 to 0 eV": 1.34, "0 to 0.3 eV": 0.43, "0 to 1.5 eV": 0.096}, "shares_at_the_fermi_level_percent": {"P 3p": 62, "Sr 4d": 19, "As 4p": 16, "the rest": 3}, "states_at_the_fermi_level_per_eV_per_atom_of_its_element": {"Sr 4d": 0.31, "As 4s": 0.007, "As 4p": 2.0, "P 3p": 1.58}}, "structure": {"cell": {"a": 9.256, "c": 9.233}, "sites": [["Sr", "8g", 0.0693, 0.1821, 0.3073], ["Sr", "8g", 0.0709, 0.3233, 0.944], ["As", "2a", 0, 0, 0], ["P", "2c", 0, 0.5, 0.25], ["P", "8g", 0.1256, 0.2505, 0.6257]], "relaxed_in": "r²SCAN+rVV10", "starting_structure": "a calculated one from the Alexandria database"}, "ground_state": {"method": "r²SCAN+rVV10", "program": "our DFT code", "energy_above_hull_meV_per_atom": 57, "magnetic_order": "none"}, "notes_on_the_results": {"notes": ["Within 1.5 eV of the Fermi level the density of states, per eV and atom and averaged over about 0.1 eV, is highest (1.86) at −0.90 eV. It stays above half of that from −1.08 to −0.03 eV. Within 1.5 eV of the Fermi level it is lowest (0.000) at the upper end of that range.", "The remaining notes are on the crystal's structure and ground state.", "The ground state's Fermi level lies about 0.5 eV below a gap of about 2.0 eV, with 2 holes between them for every 14 atoms."]}, "run_times": {"this_property": ["Our DFT code, r²SCAN+rVV10 single point with density of states, 2 runs (14 atoms, 6×6×6 k-mesh, 10×10×10 k-mesh for the density of states): 74 to 79 s each on 16 vCPUs (AMD EPYC).", "Of these, the runs added for the analysis of the shells (methods run: r²SCAN+rVV10) used 21 vCPU-minutes.", "Of these, the runs added for the analysis of the Fermi level (methods run: r²SCAN+rVV10) used 20 vCPU-minutes.", "A calculation may also rest on runs that weren't added for it."]}}